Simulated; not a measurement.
{"material": "amorphous SiO₂/largely crystalline HfO₂ with an oxide layer of Ac", "family": "dipole layers between amorphous silica and largely crystalline hafnia", "design": {"dopant": "Ac", "codopant": null, "share": 50}, "added_cations_1e14_per_cm2": {"Ac": 7.26}, "method": "Learned potentials made this structure. NEP89 quenched the two films, and PET-MAD relaxed them, and then, with every mass set to 25 u, melted the middle of the stack at 5000 K, held it at 3200 K for 4.5 ps, cooled it to 1400 K in 9 ps and then to 100 K, and relaxed it. r²SCAN at 500 eV (PAW, Γ point, dipole correction) then relaxed it for up to 12 steps, towards 0.12 eV/Å. Atoms tagged 0 stayed where the potentials put them, and those tagged 2 moved as one body. The undoped stacks' and crystalline oxides' values were calculated beforehand in the DFT code, with the same PAW files. A threshold shift is the vacuum step of a blank, which is the same stack with a layer of HfO₂, less this stack's.", "check_against_measurements": "This method missed its check: for six elements, differences between mean shifts were 0.32 V off, where 0.25 was allowed and predicting no change gives 0.44. That supports a large change's direction, and not its size. The other quantities are unchecked. No measured shift was compared for Ac.", "limits": "There is no silicon channel, gate metal or fixed charge, and the layer was put at the interface by hand. The potentials have no explicit long-range electrostatics. PET-MAD's energies favour large dipoles more than r²SCAN's do, so it probably exaggerates differences between layers. The slab's free faces can set its gap. The melt's height is fixed by an assumed volume for each oxide, which the added thickness mostly repeats.", "note": "This is one small glass. Its step scatters from glass to glass by 0.6 to 1.2 V, depending on the layer, so only the mean of many is a prediction. A state's shares are as the DFT code divides it among the atoms, and another division would give other shares.", "zero_of_the_shifts": "The blank only adds HfO₂ to HfO₂, which should shift nothing, yet its vacuum step lies 0.26 ± 0.05 V from that of the stack with no layer, for an unknown cause. So the zero of these shifts is unsure by about that much, and those from the blank were mostly more negative than the measured ones.", "threshold_shift_of_all_cells_V": {"mean": -0.705, "standard_error": 0.076, "cells": 128, "mean_from_the_stack_with_no_layer": -0.44}, "r2SCAN": {"vacuum_step_hafnia_less_silica_eV": -2.358, "slab_gap_eV": 3.108, "highest_filled_state_shares": {"O": 0.95, "Si": 0.02, "Hf": 0.0, "Ac": 0.03}, "lowest_empty_state_shares": {"O": 0.46, "Si": 0.0, "Hf": 0.5, "Ac": 0.03}, "threshold_shift_V": 1.068, "largest_force_left_eV_per_angstrom": 0.544, "dopants": {"Ac": {"effective_coordination_number": 5.77, "oxygen_bond_angstrom": 2.528, "share_of_its_oxygens_on_Si": 0.41, "share_of_its_oxygens_on_Hf": 0.59}}, "Si_O_Si_bridges": 41, "oxygens_on_one_Si": 14, "O_O_bonds": 0}, "structure_from_the_learned_potentials": {"cell_angstrom": [10.5, 10.5, 30.0], "elements": "O O O Si O Si Si Si Si O O O Si O O Si O O Si O Si O O Si O Si O Si O Si O O O O O Si O O Si O Si O O O O O O Si O O O O O O O Si O Si Si Si Si O Si O O O O O Si O O O O Hf O Hf Hf O O O O O O O O O Hf Hf O O O Hf O Hf O O O O Hf O Hf O O O Hf O Hf Hf O O O O Hf Hf Hf O Hf Hf O Hf O O O Hf Hf Hf O O O Hf O Hf O O O O O O O O Hf O O O Ac Ac Ac O O O Ac O O Ac O Ac O Ac O O O O Ac O", "tags": "10100111100101111100001100001000111111010101001000010001111010110101010022122122122221112121112222212211211121221221111211112212122111212111122211111111111111111111", "positions_angstrom": [[5.657, 5.66, 10.775], [8.64, 5.703, 7.628], [2.225, 9.782, 9.271], [5.654, 4.928, 6.819], [6.681, 10.021, 8.928], [5.348, 0.323, 8.651], [0.775, 3.962, 12.247], [4.215, 6.515, 10.766], [1.755, 4.911, 9.389], [6.353, 4.644, 8.265], [8.553, 8.902, 7.51], [9.924, 4.429, 12.938], [1.719, 0.686, 8.609], [2.128, 3.176, 16.07], [2.056, 4.412, 13.067], [9.479, 10.068, 11.513], [4.439, 9.656, 7.956], [0.582, 10.288, 11.754], [2.967, 1.622, 6.04], [2.766, 3.223, 5.729], [8.082, 9.222, 9.008], [2.188, 3.916, 8.098], [7.8, 7.858, 9.832], [1.414, 1.134, 11.444], [8.873, 7.211, 5.481], [7.969, 4.474, 8.475], [9.904, 9.843, 5.469], [2.728, 4.519, 6.683], [6.949, 4.135, 12.576], [0.227, 0.651, 6.01], [0.451, 7.987, 6.851], [4.494, 1.259, 5.547], [8.084, 6.204, 11.773], [9.153, 10.075, 9.897], [8.033, 4.342, 10.074], [3.423, 8.759, 8.837], [1.381, 1.595, 9.898], [6.633, 8.249, 12.267], [8.563, 2.838, 6.087], [5.308, 0.185, 12.574], [8.208, 5.837, 6.058], [4.62, 0.758, 10.022], [2.876, 1.287, 7.634], [4.886, 2.621, 11.891], [8.455, 3.114, 7.701], [5.592, 3.574, 5.953], [3.125, 5.548, 10.031], [9.53, 8.482, 6.297], [0.432, 0.506, 7.626], [6.58, 5.996, 6.01], [1.726, 0.815, 5.348], [3.904, 6.773, 12.32], [4.114, 5.325, 6.944], [0.811, 6.047, 8.637], [7.326, 1.817, 5.672], [7.886, 7.782, 11.452], [4.642, 7.984, 16.096], [0.929, 3.691, 17.018], [8.69, 2.783, 16.743], [1.43, 6.865, 7.385], [4.452, 1.126, 11.59], [1.761, 5.754, 6.234], [7.091, 5.01, 11.223], [0.923, 4.261, 10.615], [8.563, 4.352, 5.402], [0.175, 5.129, 16.806], [5.712, 1.647, 7.786], [4.224, 7.99, 10.039], [5.797, 2.002, 6.215], [9.224, 8.524, 11.997], [2.737, 7.598, 8.015], [9.898, 2.016, 5.706], [8.165, 3.181, 22.838], [9.638, 10.18, 24.223], [4.36, 5.149, 20.386], [9.64, 3.18, 24.223], [1.801, 8.43, 23.12], [9.557, 8.414, 21.1], [0.434, 4.928, 24.591], [2.914, 6.68, 22.835], [9.454, 4.487, 20.577], [5.635, 6.682, 22.641], [8.493, 1.432, 24.652], [3.242, 4.93, 24.649], [8.163, 6.684, 22.839], [5.759, 6.059, 14.608], [5.056, 3.328, 20.664], [0.21, 8.899, 17.707], [0.434, 8.431, 24.594], [7.054, 9.976, 15.047], [5.634, 10.181, 22.642], [9.514, 10.293, 20.561], [7.469, 5.853, 16.637], [6.174, 6.503, 20.333], [0.388, 3.18, 22.635], [5.682, 1.43, 24.598], [2.916, 3.181, 22.835], [8.494, 8.433, 24.652], [4.388, 3.179, 24.225], [2.683, 0.803, 17.622], [7.051, 1.432, 23.127], [3.241, 1.431, 24.648], [10.325, 10.198, 16.326], [1.602, 1.582, 21.009], [7.053, 4.932, 23.125], [5.332, 7.025, 18.64], [7.624, 9.989, 16.852], [9.898, 6.526, 20.764], [0.385, 10.179, 22.636], [8.585, 3.814, 18.035], [0.386, 6.681, 22.636], [8.494, 4.933, 24.651], [3.701, 9.454, 17.028], [7.049, 8.432, 23.128], [1.803, 4.929, 23.12], [1.467, 5.106, 20.966], [5.508, 6.282, 16.576], [2.497, 0.488, 19.538], [6.704, 8.271, 21.043], [4.385, 10.18, 24.226], [8.96, 8.01, 17.139], [5.675, 10.18, 17.518], [3.571, 9.366, 19.372], [9.035, 6.038, 17.779], [1.802, 1.431, 23.119], [9.639, 6.681, 24.223], [4.083, 1.69, 20.002], [5.683, 4.93, 24.596], [5.184, 2.751, 14.941], [4.386, 6.679, 24.226], [5.637, 3.18, 22.641], [7.97, 3.2, 19.945], [2.036, 8.252, 17.333], [0.208, 6.91, 18.983], [3.241, 8.43, 24.647], [7.856, 1.447, 17.075], [0.433, 1.432, 24.591], [10.321, 2.489, 16.718], [4.11, 5.008, 17.135], [6.936, 1.701, 20.99], [0.607, 3.298, 20.505], [2.913, 10.181, 22.836], [8.162, 10.182, 22.839], [5.681, 8.43, 24.6], [2.736, 6.129, 18.872], [4.311, 4.408, 13.363], [6.986, 1.651, 13.57], [6.112, 3.206, 18.981], [9.554, 1.915, 20.186], [2.889, 0.825, 12.025], [1.288, 1.078, 14.995], [0.614, 10.027, 19.369], [8.116, 6.4, 19.545], [8.297, 5.448, 14.178], [1.412, 3.664, 18.607], [5.87, 10.201, 20.004], [6.846, 4.639, 21.029], [4.905, 8.574, 13.655], [8.684, 0.653, 12.342], [0.779, 2.275, 12.4], [8.277, 10.012, 19.076], [3.222, 10.228, 15.279], [4.53, 2.593, 17.037], [8.245, 3.314, 15.309]]}, "structure_after_r2SCAN": {"cell_angstrom": [10.5, 10.5, 30.0], "elements": "O O O Si O Si Si Si Si O O O Si O O Si O O Si O Si O O Si O Si O Si O Si O O O O O Si O O Si O Si O O O O O O Si O O O O O O O Si O Si Si Si Si O Si O O O O O Si O O O O Hf O Hf Hf O O O O O O O O O Hf Hf O O O Hf O Hf O O O O Hf O Hf O O O Hf O Hf Hf O O O O Hf Hf Hf O Hf Hf O Hf O O O Hf Hf Hf O O O Hf O Hf O O O O O O O O Hf O O O Ac Ac Ac O O O Ac O O Ac O Ac O Ac O O O O Ac O", "tags": "10100111100101111100001100001000111111010101001000010001111010110101010022122122122221112121112222212211211121221221111211112212122111212111122211111111111111111111", "positions_angstrom": [[5.739, 5.737, 10.783], [8.64, 5.703, 7.628], [2.234, 9.781, 9.261], [5.654, 4.928, 6.819], [6.681, 10.021, 8.928], [5.349, 0.331, 8.656], [0.907, 3.941, 12.322], [4.275, 6.548, 10.695], [1.819, 4.939, 9.384], [6.353, 4.644, 8.265], [8.553, 8.902, 7.51], [10.248, 4.736, 13.058], [1.719, 0.686, 8.609], [2.637, 3.892, 16.192], [2.242, 3.852, 13.233], [9.535, 10.092, 11.408], [4.444, 9.676, 7.929], [0.633, 10.307, 11.676], [2.967, 1.622, 6.04], [2.766, 3.223, 5.729], [8.082, 9.222, 9.008], [2.188, 3.916, 8.098], [7.654, 7.96, 9.926], [1.398, 1.196, 11.431], [8.873, 7.211, 5.481], [7.969, 4.474, 8.475], [9.904, 9.843, 5.469], [2.728, 4.519, 6.683], [7.056, 4.31, 12.614], [0.227, 0.651, 6.01], [0.451, 7.987, 6.851], [4.494, 1.259, 5.547], [8.287, 6.219, 11.59], [9.261, 10.004, 9.788], [8.037, 4.287, 10.062], [3.436, 8.775, 8.808], [1.403, 1.627, 9.873], [6.847, 8.014, 12.64], [8.563, 2.838, 6.087], [5.365, 0.231, 12.487], [8.208, 5.837, 6.058], [4.587, 0.791, 10.002], [2.876, 1.287, 7.634], [4.996, 2.706, 11.84], [8.455, 3.114, 7.701], [5.592, 3.574, 5.953], [3.236, 5.577, 9.916], [9.53, 8.482, 6.297], [0.432, 0.506, 7.626], [6.58, 5.996, 6.01], [1.726, 0.815, 5.348], [3.878, 6.8, 12.235], [4.114, 5.325, 6.944], [0.811, 6.047, 8.637], [7.326, 1.817, 5.672], [7.941, 7.803, 11.51], [5.245, 8.519, 16.041], [1.341, 4.331, 17.028], [9.07, 3.399, 16.801], [1.43, 6.865, 7.385], [4.494, 1.232, 11.564], [1.761, 5.754, 6.234], [7.188, 5.072, 11.203], [1.136, 4.345, 10.724], [8.563, 4.352, 5.402], [0.703, 5.839, 16.902], [5.712, 1.647, 7.786], [4.292, 8.025, 9.991], [5.797, 2.002, 6.215], [9.295, 8.565, 11.958], [2.737, 7.598, 8.015], [9.898, 2.016, 5.706], [8.518, 3.859, 22.912], [9.992, 10.858, 24.297], [4.829, 5.834, 20.504], [9.993, 3.858, 24.297], [2.154, 9.108, 23.194], [10.053, 9.071, 21.194], [0.787, 5.606, 24.664], [3.267, 7.358, 22.909], [9.872, 5.143, 20.63], [5.988, 7.36, 22.715], [8.846, 2.11, 24.725], [3.595, 5.608, 24.723], [8.516, 7.362, 22.913], [5.882, 6.191, 14.765], [5.538, 3.999, 20.684], [0.805, 9.518, 17.678], [0.787, 9.109, 24.668], [7.795, 10.675, 15.166], [5.987, 10.859, 22.716], [10.068, 10.943, 20.593], [7.966, 6.592, 16.574], [6.595, 7.162, 20.351], [0.741, 3.858, 22.709], [6.036, 2.108, 24.672], [3.27, 3.859, 22.909], [8.847, 9.111, 24.726], [4.741, 3.857, 24.299], [3.25, 1.393, 17.47], [7.405, 2.11, 23.201], [3.594, 2.109, 24.722], [10.833, 10.87, 16.426], [2.022, 2.198, 21.061], [7.406, 5.61, 23.199], [5.734, 7.718, 18.696], [8.278, 10.608, 16.956], [10.318, 7.187, 20.776], [0.738, 10.857, 22.71], [9.079, 4.515, 18.051], [0.739, 7.359, 22.71], [8.848, 5.611, 24.724], [4.277, 9.999, 16.982], [7.403, 9.11, 23.202], [2.156, 5.607, 23.194], [1.866, 5.735, 21.044], [5.966, 6.807, 16.634], [2.94, 1.255, 19.419], [7.082, 8.913, 21.131], [4.738, 10.858, 24.3], [9.492, 8.695, 17.214], [6.207, 10.755, 17.535], [4.004, 10.166, 19.466], [9.502, 6.714, 17.782], [2.155, 2.109, 23.193], [9.992, 7.359, 24.297], [4.485, 2.5, 19.844], [6.036, 5.608, 24.669], [5.177, 2.818, 14.85], [4.739, 7.357, 24.299], [5.991, 3.858, 22.715], [8.415, 3.888, 19.958], [2.642, 8.795, 17.409], [0.669, 7.565, 19.045], [3.594, 9.108, 24.721], [8.443, 2.059, 17.45], [0.787, 2.11, 24.665], [10.702, 3.249, 16.498], [4.599, 5.573, 17.346], [7.218, 2.484, 21.041], [1.012, 3.927, 20.568], [3.266, 10.859, 22.91], [8.515, 10.86, 22.913], [6.035, 9.108, 24.674], [3.171, 6.71, 18.894], [4.51, 4.566, 13.347], [7.128, 1.817, 13.464], [6.597, 4.019, 18.997], [9.927, 2.553, 20.333], [2.901, 1.03, 12.043], [2.032, 1.789, 14.943], [1.113, 10.687, 19.322], [8.554, 7.062, 19.556], [8.438, 5.822, 14.114], [1.699, 4.128, 18.65], [6.332, 10.86, 20.017], [7.301, 5.319, 21.112], [4.804, 8.685, 13.58], [8.619, 0.68, 12.072], [0.588, 2.301, 12.292], [8.73, 10.607, 19.263], [3.654, 10.492, 15.21], [5.067, 3.165, 17.078], [8.256, 3.799, 15.471]]}, "run_times": ["melt and quench of 2 cells with the learned potential PET-MAD, 64 runs (164 atoms): 2,915 to 5,634 s each on 4 vCPUs (AMD EPYC, Intel Xeon).", "r²SCAN relaxation, 128 runs (164 atoms): 361 to 2,056 s each on 16 vCPUs (AMD EPYC, Intel Xeon).", "HSE06 single point, 4 runs (164 atoms): 862 to 1,192 s each on 16 vCPUs (AMD EPYC)."]}